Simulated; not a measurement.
{"material": "amorphous Ta₀.₆Dy₀.₄O₂.₁ on GaN", "family": "amorphous insulators on GaN and silicon carbide", "design": {"channel": "GaN", "host": "Ta", "guest": "Dy", "share": 0.4, "nitrogen": 0}, "what": "one periodic stack of amorphous Ta₀.₆Dy₀.₄O₂.₁ and GaN(0001), with two interfaces", "formula": "Dy13Ga120Ta19H18N120O76", "method": "Quenched from the melt with the learned potential PET-MAD, and partly relaxed in r²SCAN (our DFT code) with the channel's inner planes held. The barriers use this stack's line-up, HSE06 edges for the channel, and dielectric-dependent PBE0 edges for the vibrating glass. The channel is two mirrored halves, whose backs are capped with hydrogen and face each other across a gap.", "check_against_measurements": {"summary": "Barriers for holes were compared with 18 photoemission values from three groups, mostly of simple oxides on GaN. A change of insulator within one group's values was 0.63 eV off, against 1.03 eV for predicting no change, but among the metal oxides alone it was hardly better than predicting no change. Barriers for electrons failed the same check (1.6 eV off, no better than no change), and oxynitrides, the interface's own dipole and the other properties are unchecked.", "properties": {"barrier for holes": {"bar": "missed, with an error in a change of 0.63 eV, where 0.5 was allowed and predicting no change gives 1.03", "least_change_taken_as_resolved": "0.65 eV"}}, "failed": {"barrier for electrons": "an error in a change of 1.63 eV, against a bar of 0.50 and 1.60 for predicting no change"}}, "known_limit": "Against 12 measured cases on GaN and SiC, ten of this method's conduction edges were within about 0.8 eV, as often high as low. MgO's was about 3 eV too low, and that of an oxide of Al and Ti 1.5 eV too high. So a change in the barrier for electrons between insulators was no better than predicting none. Where our DFT code holds a lanthanide's 4f shell in the core, it uses pslibrary's PAW files with an added f projector. That projector was set by agreement with VASP, so a repeat in VASP isn't wholly independent.", "caveats": ["The learned potential treated Dy as Y. DFT has Dy with its 4f shell in the core, so the edges leave out any 4f levels.", "By our own rule, a cell is partly crystallised if its cations' strongest Bragg peak is over half a perfect crystal's. Glassy ones have 0.15 to 0.4 of it, and some lie between.", "The hybrid's gaps of these glasses can miss those of real films by about 2 eV either way. Silica's is 9.9 eV against a measured 8.9 (Afanas'ev and Stesmans, 2000), and MgO's barriers on GaN are 2.3 eV for holes and 0.1 for electrons, against a measured 1.2 and 2.8 (Supardan and colleagues, 2019)."], "against_photoemission": "This very pair wasn't compared. In the check's Ta₂O₅ on GaN, the insulator's conduction edge over the channel's valence edge is 0.78 eV above one group's measured value, and the barrier for holes is 0.44 eV above one group's measured value. This design may miss by another amount.", "quench_ps": 13.8, "partly_crystallised": false, "strongest_bragg_peak_of_the_cations": 0.406, "barriers_ev": {"electrons": 1.428, "holes": 1.374}, "r2scan_gap_at_one_k_point_ev": 2.304, "largest_force_left_ev_angstrom": 0.416, "structure_from_learned_potential": {"lattice_angstrom": [[9.567, 5.524, 0.0], [-9.567, 5.524, 0.0], [0.0, 0.0, 44.576]], "sites_fractional": [["Ga", 0.003, 0.5039, 0.6292], ["Ga", 0.1699, 0.8384, 0.6308], ["Ga", 0.0047, 0.0048, 0.629], ["Ga", 0.1681, 0.3374, 0.6288], ["Ga", 0.3386, 0.672, 0.628], ["Ga", 0.338, 0.1678, 0.6304], ["Ga", 0.4968, 0.496, 0.6299], ["Ga", 0.6704, 0.8337, 0.6267], ["Ga", 0.5008, 0.003, 0.6288], ["Ga", 0.6698, 0.34, 0.6308], ["Ga", 0.8312, 0.6662, 0.6297], ["Ga", 0.8381, 0.1647, 0.628], ["N", 0.1701, 0.6719, 0.6153], ["N", 0.3337, 0.0009, 0.6146], ["N", 0.1727, 0.1724, 0.6156], ["N", 0.3355, 0.5033, 0.6147], ["N", 0.5041, 0.838, 0.6149], ["N", 0.5019, 0.3327, 0.6149], ["N", 0.6637, 0.6626, 0.6148], ["N", 0.837, 0.0003, 0.6131], ["N", 0.6706, 0.1705, 0.6162], ["N", 0.837, 0.5025, 0.615], ["N", 0.0009, 0.8341, 0.6162], ["N", 0.0011, 0.3361, 0.615], ["Ga", 0.1669, 0.6677, 0.5714], ["Ga", 0.3329, 0.0001, 0.5712], ["Ga", 0.1678, 0.1675, 0.5715], ["Ga", 0.3342, 0.5003, 0.5711], ["Ga", 0.5005, 0.8343, 0.5709], ["Ga", 0.5002, 0.3329, 0.5715], ["Ga", 0.6661, 0.6653, 0.5711], ["Ga", 0.8343, 0.0004, 0.5703], ["Ga", 0.6672, 0.1677, 0.5718], ["Ga", 0.8334, 0.5, 0.5714], ["Ga", 0.0003, 0.8331, 0.5718], ["Ga", 0.0003, 0.3341, 0.5711], ["N", 0.0, 0.5, 0.5568], ["N", 0.1667, 0.8333, 0.5568], ["N", 0.0, 0.0, 0.5568], ["N", 0.1667, 0.3333, 0.5568], ["N", 0.3333, 0.6667, 0.5568], ["N", 0.3333, 0.1667, 0.5568], ["N", 0.5, 0.5, 0.5568], ["N", 0.6667, 0.8333, 0.5568], ["N", 0.5, 0.0, 0.5568], ["N", 0.6667, 0.3333, 0.5568], ["N", 0.8333, 0.6667, 0.5568], ["N", 0.8333, 0.1667, 0.5568], ["Ga", 0.0, 0.5, 0.5129], ["Ga", 0.1667, 0.8333, 0.5129], ["Ga", 0.0, 0.0, 0.5129], ["Ga", 0.1667, 0.3333, 0.5129], ["Ga", 0.3333, 0.6667, 0.5129], ["Ga", 0.3333, 0.1667, 0.5129], ["Ga", 0.5, 0.5, 0.5129], ["Ga", 0.6667, 0.8333, 0.5129], ["Ga", 0.5, 0.0, 0.5129], ["Ga", 0.6667, 0.3333, 0.5129], ["Ga", 0.8333, 0.6667, 0.5129], ["Ga", 0.8333, 0.1667, 0.5129], ["N", 0.1667, 0.6667, 0.4985], ["N", 0.3333, 1.0, 0.4985], ["N", 0.1667, 0.1667, 0.4985], ["N", 0.3333, 0.5, 0.4985], ["N", 0.5, 0.8333, 0.4985], ["N", 0.5, 0.3333, 0.4985], ["N", 0.6667, 0.6667, 0.4985], ["N", 0.8333, 1.0, 0.4985], ["N", 0.6667, 0.1667, 0.4985], ["N", 0.8333, 0.5, 0.4985], ["N", 0.0, 0.8333, 0.4985], ["N", 1.0, 0.3333, 0.4985], ["Ga", 0.1667, 0.6667, 0.4546], ["Ga", 0.3333, 1.0, 0.4546], ["Ga", 0.1667, 0.1667, 0.4546], ["Ga", 0.3333, 0.5, 0.4546], ["Ga", 0.5, 0.8333, 0.4546], ["Ga", 0.5, 0.3333, 0.4546], ["Ga", 0.6667, 0.6667, 0.4546], ["Ga", 0.8333, 1.0, 0.4546], ["Ga", 0.6667, 0.1667, 0.4546], ["Ga", 0.8333, 0.5, 0.4546], ["Ga", 0.0, 0.8333, 0.4546], ["Ga", 1.0, 0.3333, 0.4546], ["N", 0.0, 0.5, 0.4403], ["N", 0.1667, 0.8333, 0.4403], ["N", 0.0, 0.0, 0.4403], ["N", 0.1667, 0.3333, 0.4403], ["N", 0.3333, 0.6667, 0.4403], ["N", 0.3333, 0.1667, 0.4403], ["N", 0.5, 0.5, 0.4403], ["N", 0.6667, 0.8333, 0.4403], ["N", 0.5, 0.0, 0.4403], ["N", 0.6667, 0.3333, 0.4403], ["N", 0.8333, 0.6667, 0.4403], ["N", 0.8333, 0.1667, 0.4403], ["Ga", 0.0, 0.5, 0.3964], ["Ga", 0.1667, 0.8333, 0.3964], ["Ga", 0.0, 0.0, 0.3964], ["Ga", 0.1667, 0.3333, 0.3964], ["Ga", 0.3333, 0.6667, 0.3964], ["Ga", 0.3333, 0.1667, 0.3964], ["Ga", 0.5, 0.5, 0.3964], ["Ga", 0.6667, 0.8333, 0.3964], ["Ga", 0.5, 0.0, 0.3964], ["Ga", 0.6667, 0.3333, 0.3964], ["Ga", 0.8333, 0.6667, 0.3964], ["Ga", 0.8333, 0.1667, 0.3964], ["N", 0.1667, 0.6667, 0.382], ["N", 0.3333, 1.0, 0.382], ["N", 0.1667, 0.1667, 0.382], ["N", 0.3333, 0.5, 0.382], ["N", 0.5, 0.8333, 0.382], ["N", 0.5, 0.3333, 0.382], ["N", 0.6667, 0.6667, 0.382], ["N", 0.8333, 1.0, 0.382], ["N", 0.6667, 0.1667, 0.382], ["N", 0.8333, 0.5, 0.382], ["N", 0.0, 0.8333, 0.382], ["N", 1.0, 0.3333, 0.382], ["H", 0.3333, 1.0, 0.3591], ["H", 0.1667, 0.1667, 0.3591], ["H", 0.3333, 0.5, 0.3591], ["H", 0.5, 0.8333, 0.3591], ["H", 0.6667, 0.6667, 0.3591], ["H", 0.6667, 0.1667, 0.3591], ["H", 0.8333, 0.5, 0.3591], ["H", 0.0, 0.8333, 0.3591], ["H", 1.0, 0.3333, 0.3591], ["Ga", 0.9955, 0.5026, 0.002], ["Ga", 0.1735, 0.8353, 0.9976], ["Ga", 0.9962, 0.9991, 0.0004], ["Ga", 0.1617, 0.3352, 0.9997], ["Ga", 0.3295, 0.662, 0.9977], ["Ga", 0.3264, 0.1679, 0.0022], ["Ga", 0.4993, 0.4981, 0.9984], ["Ga", 0.6653, 0.8354, 0.9983], ["Ga", 0.5019, 0.0024, 0.9999], ["Ga", 0.6606, 0.3318, 0.0026], ["Ga", 0.8346, 0.6752, 0.0003], ["Ga", 0.8326, 0.1688, 0.0016], ["N", 0.1676, 0.6687, 0.0139], ["N", 0.3345, 0.0029, 0.0137], ["N", 0.1591, 0.1669, 0.015], ["N", 0.333, 0.4981, 0.0136], ["N", 0.4969, 0.8313, 0.0131], ["N", 0.495, 0.3334, 0.0155], ["N", 0.6642, 0.6686, 0.0133], ["N", 0.8297, 0.9986, 0.0146], ["N", 0.665, 0.1677, 0.0153], ["N", 0.827, 0.5037, 0.0146], ["N", 0.0066, 0.8359, 0.0135], ["N", 0.9967, 0.336, 0.0153], ["Ga", 0.1679, 0.6677, 0.0578], ["Ga", 0.3335, 0.0, 0.0579], ["Ga", 0.1652, 0.1668, 0.0584], ["Ga", 0.3335, 0.4999, 0.0575], ["Ga", 0.4997, 0.8325, 0.0573], ["Ga", 0.4994, 0.3342, 0.0587], ["Ga", 0.6658, 0.6669, 0.0576], ["Ga", 0.8325, 0.9991, 0.0582], ["Ga", 0.6663, 0.1664, 0.0587], ["Ga", 0.8326, 0.5008, 0.0584], ["Ga", 0.0019, 0.8337, 0.0578], ["Ga", 0.0, 0.3335, 0.0586], ["N", 0.0, 0.5, 0.0726], ["N", 0.1667, 0.8333, 0.0726], ["N", 0.0, 0.0, 0.0726], ["N", 0.1667, 0.3333, 0.0726], ["N", 0.3333, 0.6667, 0.0726], ["N", 0.3333, 0.1667, 0.0726], ["N", 0.5, 0.5, 0.0726], ["N", 0.6667, 0.8333, 0.0726], ["N", 0.5, 0.0, 0.0726], ["N", 0.6667, 0.3333, 0.0726], ["N", 0.8333, 0.6667, 0.0726], ["N", 0.8333, 0.1667, 0.0726], ["Ga", 0.0, 0.5, 0.1165], ["Ga", 0.1667, 0.8333, 0.1165], ["Ga", 0.0, 0.0, 0.1165], ["Ga", 0.1667, 0.3333, 0.1165], ["Ga", 0.3333, 0.6667, 0.1165], ["Ga", 0.3333, 0.1667, 0.1165], ["Ga", 0.5, 0.5, 0.1165], ["Ga", 0.6667, 0.8333, 0.1165], ["Ga", 0.5, 0.0, 0.1165], ["Ga", 0.6667, 0.3333, 0.1165], ["Ga", 0.8333, 0.6667, 0.1165], ["Ga", 0.8333, 0.1667, 0.1165], ["N", 0.1667, 0.6667, 0.1309], ["N", 0.3333, 1.0, 0.1309], ["N", 0.1667, 0.1667, 0.1309], ["N", 0.3333, 0.5, 0.1309], ["N", 0.5, 0.8333, 0.1309], ["N", 0.5, 0.3333, 0.1309], ["N", 0.6667, 0.6667, 0.1309], ["N", 0.8333, 1.0, 0.1309], ["N", 0.6667, 0.1667, 0.1309], ["N", 0.8333, 0.5, 0.1309], ["N", 0.0, 0.8333, 0.1309], ["N", 1.0, 0.3333, 0.1309], ["Ga", 0.1667, 0.6667, 0.1748], ["Ga", 0.3333, 1.0, 0.1748], ["Ga", 0.1667, 0.1667, 0.1748], ["Ga", 0.3333, 0.5, 0.1748], ["Ga", 0.5, 0.8333, 0.1748], ["Ga", 0.5, 0.3333, 0.1748], ["Ga", 0.6667, 0.6667, 0.1748], ["Ga", 0.8333, 1.0, 0.1748], ["Ga", 0.6667, 0.1667, 0.1748], ["Ga", 0.8333, 0.5, 0.1748], ["Ga", 0.0, 0.8333, 0.1748], ["Ga", 1.0, 0.3333, 0.1748], ["N", 0.0, 0.5, 0.1892], ["N", 0.1667, 0.8333, 0.1892], ["N", 0.0, 0.0, 0.1892], ["N", 0.1667, 0.3333, 0.1892], ["N", 0.3333, 0.6667, 0.1892], ["N", 0.3333, 0.1667, 0.1892], ["N", 0.5, 0.5, 0.1892], ["N", 0.6667, 0.8333, 0.1892], ["N", 0.5, 0.0, 0.1892], ["N", 0.6667, 0.3333, 0.1892], ["N", 0.8333, 0.6667, 0.1892], ["N", 0.8333, 0.1667, 0.1892], ["Ga", 0.0, 0.5, 0.2331], ["Ga", 0.1667, 0.8333, 0.2331], ["Ga", 0.0, 0.0, 0.2331], ["Ga", 0.1667, 0.3333, 0.2331], ["Ga", 0.3333, 0.6667, 0.2331], ["Ga", 0.3333, 0.1667, 0.2331], ["Ga", 0.5, 0.5, 0.2331], ["Ga", 0.6667, 0.8333, 0.2331], ["Ga", 0.5, 0.0, 0.2331], ["Ga", 0.6667, 0.3333, 0.2331], ["Ga", 0.8333, 0.6667, 0.2331], ["Ga", 0.8333, 0.1667, 0.2331], ["N", 0.1667, 0.6667, 0.2474], ["N", 0.3333, 1.0, 0.2474], ["N", 0.1667, 0.1667, 0.2474], ["N", 0.3333, 0.5, 0.2474], ["N", 0.5, 0.8333, 0.2474], ["N", 0.5, 0.3333, 0.2474], ["N", 0.6667, 0.6667, 0.2474], ["N", 0.8333, 1.0, 0.2474], ["N", 0.6667, 0.1667, 0.2474], ["N", 0.8333, 0.5, 0.2474], ["N", 0.0, 0.8333, 0.2474], ["N", 1.0, 0.3333, 0.2474], ["H", 0.3333, 1.0, 0.2703], ["H", 0.1667, 0.1667, 0.2703], ["H", 0.3333, 0.5, 0.2703], ["H", 0.5, 0.8333, 0.2703], ["H", 0.6667, 0.6667, 0.2703], ["H", 0.6667, 0.1667, 0.2703], ["H", 0.8333, 0.5, 0.2703], ["H", 0.0, 0.8333, 0.2703], ["H", 1.0, 0.3333, 0.2703], ["O", 0.5075, 0.8774, 0.9122], ["O", 0.7578, 0.5028, 0.8532], ["Ta", 0.1963, 0.534, 0.691], ["O", 0.3356, 0.8781, 0.7806], ["Ta", 0.0747, 0.0159, 0.7482], ["O", 0.9983, 0.8789, 0.8415], ["O", 0.6731, 0.8381, 0.9554], ["O", 0.4798, 0.4565, 0.6706], ["O", 0.6123, 0.0835, 0.7827], ["O", 0.6245, 0.381, 0.9043], ["O", 0.4178, 0.5579, 0.8823], ["Ta", 0.8832, 0.5804, 0.8178], ["O", 0.6181, 0.6466, 0.7145], ["O", 0.8292, 0.9996, 0.9127], ["Ta", 0.2803, 0.3691, 0.8734], ["O", 0.243, 0.599, 0.7759], ["O", 0.1009, 0.5841, 0.7263], ["O", 0.717, 0.0046, 0.7192], ["O", 0.8224, 0.3009, 0.7339], ["Ta", 0.8704, 0.9109, 0.8205], ["O", 0.9764, 0.5134, 0.9618], ["O", 0.5124, 0.1033, 0.7244], ["Dy", 0.6418, 0.2811, 0.7616], ["O", 0.3599, 0.8088, 0.8412], ["O", 0.1867, 0.1384, 0.8838], ["O", 0.3429, 0.6718, 0.6703], ["Dy", 0.3035, 0.2932, 0.7038], ["O", 0.7066, 0.8131, 0.8398], ["O", 0.047, 0.6492, 0.8477], ["Dy", 0.1, 0.4772, 0.9298], ["O", 0.1811, 0.8532, 0.6732], ["Dy", 0.0282, 0.3551, 0.748], ["Ta", 0.4756, 0.3007, 0.9357], ["Dy", 0.9896, 0.6855, 0.7008], ["O", 0.8819, 0.3286, 0.8507], ["O", 0.4205, 0.1083, 0.9209], ["Ta", 0.3227, 0.2351, 0.811], ["O", 0.1739, 0.2588, 0.836], ["Ta", 0.693, 0.038, 0.9309], ["O", 0.0102, 0.3315, 0.7949], ["Ta", 0.847, 0.8437, 0.9288], ["O", 0.3559, 0.3372, 0.9111], ["Ta", 0.7344, 0.3263, 0.8761], ["O", 0.3206, 0.6343, 0.957], ["O", 0.9054, 0.0895, 0.8317], ["Dy", 0.7017, 0.1909, 0.6947], ["O", 0.4579, 0.6087, 0.8227], ["O", 0.4889, 0.014, 0.6703], ["O", 0.815, 0.643, 0.6707], ["Ta", 0.3458, 0.0005, 0.6977], ["Dy", 0.5324, 0.9284, 0.7491], ["Dy", 0.4652, 0.0269, 0.8205], ["O", 0.315, 0.8414, 0.723], ["O", 0.7963, 0.5663, 0.7286], ["Ta", 0.0126, 0.2916, 0.8335], ["O", 0.9823, 0.9887, 0.959], ["O", 0.2788, 0.0601, 0.8366], ["O", 0.1754, 0.3711, 0.6702], ["Ta", 0.1497, 0.9678, 0.87], ["O", 0.5176, 0.3596, 0.7244], ["O", 0.4251, 0.3627, 0.8459], ["Ta", 0.8324, 0.9743, 0.6912], ["O", 0.9043, 0.4509, 0.9031], ["O", 0.2475, 0.457, 0.7236], ["O", 0.251, 0.8928, 0.8882], ["O", 0.7968, 0.6814, 0.8045], ["O", 0.7014, 0.6978, 0.9051], ["Ta", 0.2146, 0.6637, 0.8602], ["O", 0.1312, 0.3291, 0.9591], ["O", 0.0327, 0.5262, 0.6711], ["O", 0.3356, 0.1489, 0.6718], ["O", 0.7096, 0.1746, 0.9049], ["Dy", 0.8082, 0.5099, 0.9366], ["O", 0.5965, 0.1899, 0.853], ["O", 0.6353, 0.3288, 0.9612], ["O", 0.2287, 0.8539, 0.9565], ["Dy", 0.6092, 0.5963, 0.8565], ["O", 0.8108, 0.1534, 0.9608], ["Dy", 0.1259, 0.1701, 0.9313], ["O", 0.2375, 0.6625, 0.9018], ["O", 0.0649, 0.1707, 0.733], ["O", 0.116, 0.3239, 0.8965], ["O", 0.3127, 0.1924, 0.9613], ["O", 0.7915, 0.4241, 0.7954], ["Ta", 0.1834, 0.7381, 0.7609], ["O", 0.8444, 0.706, 0.9581], ["O", 0.182, 0.4802, 0.8484], ["O", 0.2418, 0.0737, 0.724], ["Ta", 0.3985, 0.5788, 0.785], ["O", 0.6982, 0.8411, 0.6675], ["O", 0.0738, 0.8234, 0.7446], ["Ta", 0.3625, 0.9186, 0.9262], ["O", 0.0015, 0.8866, 0.9035], ["O", 0.5205, 0.9987, 0.9584], ["Dy", 0.4881, 0.6608, 0.9279], ["O", 0.5129, 0.4867, 0.9563], ["O", 0.8388, 0.1406, 0.6693], ["Dy", 0.7543, 0.7211, 0.7529], ["O", 0.5514, 0.7291, 0.7657], ["O", 0.9018, 0.8893, 0.7209], ["O", 0.1705, 0.1008, 0.7844], ["O", 0.8955, 0.9276, 0.7776], ["O", 0.002, 0.0257, 0.6695], ["O", 0.0411, 0.6607, 0.7897], ["Ta", 0.6422, 0.5074, 0.6982], ["O", 0.355, 0.389, 0.7826], ["O", 0.4676, 0.218, 0.7957], ["O", 0.6788, 0.3558, 0.6721]]}, "structure_after_r2scan": {"lattice_angstrom": [[9.567, 5.524, 0.0], [-9.567, 5.524, 0.0], [0.0, 0.0, 44.576]], "sites_fractional": [["Ga", 0.0006, 0.5012, 0.6291], ["Ga", 0.1656, 0.8346, 0.6306], ["Ga", 0.0007, 0.0013, 0.6298], ["Ga", 0.1656, 0.3358, 0.629], ["Ga", 0.3361, 0.6695, 0.6289], ["Ga", 0.3345, 0.1651, 0.6303], ["Ga", 0.4945, 0.4939, 0.6301], ["Ga", 0.6674, 0.8306, 0.6266], ["Ga", 0.4955, 0.9988, 0.6289], ["Ga", 0.6668, 0.337, 0.6309], ["Ga", 0.8286, 0.6631, 0.6302], ["Ga", 0.8347, 0.1614, 0.6285], ["N", 0.1683, 0.6694, 0.6154], ["N", 0.3297, 0.9982, 0.6146], ["N", 0.1687, 0.1695, 0.616], ["N", 0.3331, 0.5015, 0.615], ["N", 0.5009, 0.8349, 0.6151], ["N", 0.499, 0.3304, 0.615], ["N", 0.6619, 0.6599, 0.6149], ["N", 0.8343, 0.9979, 0.6133], ["N", 0.6668, 0.1668, 0.6165], ["N", 0.8347, 0.5, 0.6151], ["N", 0.9976, 0.8315, 0.6163], ["N", 0.9981, 0.3329, 0.6152], ["Ga", 0.1669, 0.6675, 0.5715], ["Ga", 0.3324, 0.9998, 0.5712], ["Ga", 0.1673, 0.1671, 0.5717], ["Ga", 0.3338, 0.5003, 0.5713], ["Ga", 0.4999, 0.8337, 0.571], ["Ga", 0.4999, 0.3327, 0.5715], ["Ga", 0.666, 0.6648, 0.5712], ["Ga", 0.8341, 0.0001, 0.5705], ["Ga", 0.6668, 0.1673, 0.572], ["Ga", 0.8333, 0.4999, 0.5715], ["Ga", 0.9996, 0.8329, 0.572], ["Ga", 0.9998, 0.3335, 0.5712], ["N", 0.0, 0.5, 0.5568], ["N", 0.1667, 0.8333, 0.5568], ["N", 0.0, 0.0, 0.5568], ["N", 0.1667, 0.3333, 0.5568], ["N", 0.3333, 0.6667, 0.5568], ["N", 0.3333, 0.1667, 0.5568], ["N", 0.5, 0.5, 0.5568], ["N", 0.6667, 0.8333, 0.5568], ["N", 0.5, 0.0, 0.5568], ["N", 0.6667, 0.3333, 0.5568], ["N", 0.8333, 0.6667, 0.5568], ["N", 0.8333, 0.1667, 0.5568], ["Ga", 0.0, 0.5, 0.5129], ["Ga", 0.1667, 0.8333, 0.5129], ["Ga", 0.0, 0.0, 0.5129], ["Ga", 0.1667, 0.3333, 0.5129], ["Ga", 0.3333, 0.6667, 0.5129], ["Ga", 0.3333, 0.1667, 0.5129], ["Ga", 0.5, 0.5, 0.5129], ["Ga", 0.6667, 0.8333, 0.5129], ["Ga", 0.5, 0.0, 0.5129], ["Ga", 0.6667, 0.3333, 0.5129], ["Ga", 0.8333, 0.6667, 0.5129], ["Ga", 0.8333, 0.1667, 0.5129], ["N", 0.1667, 0.6667, 0.4985], ["N", 0.3333, 1.0, 0.4985], ["N", 0.1667, 0.1667, 0.4985], ["N", 0.3333, 0.5, 0.4985], ["N", 0.5, 0.8333, 0.4985], ["N", 0.5, 0.3333, 0.4985], ["N", 0.6667, 0.6667, 0.4985], ["N", 0.8333, 1.0, 0.4985], ["N", 0.6667, 0.1667, 0.4985], ["N", 0.8333, 0.5, 0.4985], ["N", 0.0, 0.8333, 0.4985], ["N", 1.0, 0.3333, 0.4985], ["Ga", 0.1667, 0.6667, 0.4546], ["Ga", 0.3333, 1.0, 0.4546], ["Ga", 0.1667, 0.1667, 0.4546], ["Ga", 0.3333, 0.5, 0.4546], ["Ga", 0.5, 0.8333, 0.4546], ["Ga", 0.5, 0.3333, 0.4546], ["Ga", 0.6667, 0.6667, 0.4546], ["Ga", 0.8333, 1.0, 0.4546], ["Ga", 0.6667, 0.1667, 0.4546], ["Ga", 0.8333, 0.5, 0.4546], ["Ga", 0.0, 0.8333, 0.4546], ["Ga", 1.0, 0.3333, 0.4546], ["N", 0.0, 0.5, 0.4403], ["N", 0.1667, 0.8333, 0.4403], ["N", 0.0, 0.0, 0.4403], ["N", 0.1667, 0.3333, 0.4403], ["N", 0.3333, 0.6667, 0.4403], ["N", 0.3333, 0.1667, 0.4403], ["N", 0.5, 0.5, 0.4403], ["N", 0.6667, 0.8333, 0.4403], ["N", 0.5, 0.0, 0.4403], ["N", 0.6667, 0.3333, 0.4403], ["N", 0.8333, 0.6667, 0.4403], ["N", 0.8333, 0.1667, 0.4403], ["Ga", 0.0, 0.5, 0.3964], ["Ga", 0.1667, 0.8333, 0.3964], ["Ga", 0.0, 0.0, 0.3964], ["Ga", 0.1667, 0.3333, 0.3964], ["Ga", 0.3333, 0.6667, 0.3964], ["Ga", 0.3333, 0.1667, 0.3964], ["Ga", 0.5, 0.5, 0.3964], ["Ga", 0.6667, 0.8333, 0.3964], ["Ga", 0.5, 0.0, 0.3964], ["Ga", 0.6667, 0.3333, 0.3964], ["Ga", 0.8333, 0.6667, 0.3964], ["Ga", 0.8333, 0.1667, 0.3964], ["N", 0.1667, 0.6667, 0.382], ["N", 0.3333, 1.0, 0.382], ["N", 0.1667, 0.1667, 0.382], ["N", 0.3333, 0.5, 0.382], ["N", 0.5, 0.8333, 0.382], ["N", 0.5, 0.3333, 0.382], ["N", 0.6667, 0.6667, 0.382], ["N", 0.8333, 1.0, 0.382], ["N", 0.6667, 0.1667, 0.382], ["N", 0.8333, 0.5, 0.382], ["N", 0.0, 0.8333, 0.382], ["N", 1.0, 0.3333, 0.382], ["H", 0.3333, 1.0, 0.3591], ["H", 0.1667, 0.1667, 0.3591], ["H", 0.3333, 0.5, 0.3591], ["H", 0.5, 0.8333, 0.3591], ["H", 0.6667, 0.6667, 0.3591], ["H", 0.6667, 0.1667, 0.3591], ["H", 0.8333, 0.5, 0.3591], ["H", 0.0, 0.8333, 0.3591], ["H", 1.0, 0.3333, 0.3591], ["Ga", 0.9993, 0.5016, 0.0016], ["Ga", 0.1758, 0.8346, 0.9978], ["Ga", 0.9993, 0.9987, 0.0005], ["Ga", 0.1647, 0.3353, 0.9994], ["Ga", 0.3341, 0.6638, 0.9974], ["Ga", 0.3292, 0.1669, 0.0022], ["Ga", 0.5024, 0.4967, 0.9979], ["Ga", 0.6688, 0.8343, 0.9982], ["Ga", 0.5045, 0.0001, 0.9994], ["Ga", 0.6633, 0.3307, 0.0032], ["Ga", 0.8372, 0.6744, 0.0002], ["Ga", 0.8337, 0.1669, 0.0012], ["N", 0.1705, 0.6678, 0.0138], ["N", 0.3376, 0.002, 0.0137], ["N", 0.1623, 0.1672, 0.0148], ["N", 0.3359, 0.4989, 0.0133], ["N", 0.5009, 0.831, 0.0132], ["N", 0.4975, 0.3325, 0.0156], ["N", 0.6673, 0.6677, 0.0134], ["N", 0.8327, 0.9982, 0.0145], ["N", 0.6667, 0.1658, 0.0153], ["N", 0.8307, 0.5032, 0.0144], ["N", 0.0087, 0.8352, 0.0136], ["N", 0.9985, 0.3342, 0.015], ["Ga", 0.1682, 0.6676, 0.0577], ["Ga", 0.334, 0.9998, 0.0578], ["Ga", 0.1656, 0.1672, 0.0583], ["Ga", 0.334, 0.5002, 0.0572], ["Ga", 0.5001, 0.8324, 0.0573], ["Ga", 0.4993, 0.3341, 0.0587], ["Ga", 0.6661, 0.6668, 0.0575], ["Ga", 0.8327, 0.9991, 0.0581], ["Ga", 0.6663, 0.1658, 0.0587], ["Ga", 0.8332, 0.501, 0.0584], ["Ga", 0.0019, 0.8337, 0.0578], ["Ga", 0.0001, 0.3332, 0.0584], ["N", 0.0, 0.5, 0.0726], ["N", 0.1667, 0.8333, 0.0726], ["N", 0.0, 0.0, 0.0726], ["N", 0.1667, 0.3333, 0.0726], ["N", 0.3333, 0.6667, 0.0726], ["N", 0.3333, 0.1667, 0.0726], ["N", 0.5, 0.5, 0.0726], ["N", 0.6667, 0.8333, 0.0726], ["N", 0.5, 0.0, 0.0726], ["N", 0.6667, 0.3333, 0.0726], ["N", 0.8333, 0.6667, 0.0726], ["N", 0.8333, 0.1667, 0.0726], ["Ga", 0.0, 0.5, 0.1165], ["Ga", 0.1667, 0.8333, 0.1165], ["Ga", 0.0, 0.0, 0.1165], ["Ga", 0.1667, 0.3333, 0.1165], ["Ga", 0.3333, 0.6667, 0.1165], ["Ga", 0.3333, 0.1667, 0.1165], ["Ga", 0.5, 0.5, 0.1165], ["Ga", 0.6667, 0.8333, 0.1165], ["Ga", 0.5, 0.0, 0.1165], ["Ga", 0.6667, 0.3333, 0.1165], ["Ga", 0.8333, 0.6667, 0.1165], ["Ga", 0.8333, 0.1667, 0.1165], ["N", 0.1667, 0.6667, 0.1309], ["N", 0.3333, 1.0, 0.1309], ["N", 0.1667, 0.1667, 0.1309], ["N", 0.3333, 0.5, 0.1309], ["N", 0.5, 0.8333, 0.1309], ["N", 0.5, 0.3333, 0.1309], ["N", 0.6667, 0.6667, 0.1309], ["N", 0.8333, 1.0, 0.1309], ["N", 0.6667, 0.1667, 0.1309], ["N", 0.8333, 0.5, 0.1309], ["N", 0.0, 0.8333, 0.1309], ["N", 1.0, 0.3333, 0.1309], ["Ga", 0.1667, 0.6667, 0.1748], ["Ga", 0.3333, 1.0, 0.1748], ["Ga", 0.1667, 0.1667, 0.1748], ["Ga", 0.3333, 0.5, 0.1748], ["Ga", 0.5, 0.8333, 0.1748], ["Ga", 0.5, 0.3333, 0.1748], ["Ga", 0.6667, 0.6667, 0.1748], ["Ga", 0.8333, 1.0, 0.1748], ["Ga", 0.6667, 0.1667, 0.1748], ["Ga", 0.8333, 0.5, 0.1748], ["Ga", 0.0, 0.8333, 0.1748], ["Ga", 1.0, 0.3333, 0.1748], ["N", 0.0, 0.5, 0.1892], ["N", 0.1667, 0.8333, 0.1892], ["N", 0.0, 0.0, 0.1892], ["N", 0.1667, 0.3333, 0.1892], ["N", 0.3333, 0.6667, 0.1892], ["N", 0.3333, 0.1667, 0.1892], ["N", 0.5, 0.5, 0.1892], ["N", 0.6667, 0.8333, 0.1892], ["N", 0.5, 0.0, 0.1892], ["N", 0.6667, 0.3333, 0.1892], ["N", 0.8333, 0.6667, 0.1892], ["N", 0.8333, 0.1667, 0.1892], ["Ga", 0.0, 0.5, 0.2331], ["Ga", 0.1667, 0.8333, 0.2331], ["Ga", 0.0, 0.0, 0.2331], ["Ga", 0.1667, 0.3333, 0.2331], ["Ga", 0.3333, 0.6667, 0.2331], ["Ga", 0.3333, 0.1667, 0.2331], ["Ga", 0.5, 0.5, 0.2331], ["Ga", 0.6667, 0.8333, 0.2331], ["Ga", 0.5, 0.0, 0.2331], ["Ga", 0.6667, 0.3333, 0.2331], ["Ga", 0.8333, 0.6667, 0.2331], ["Ga", 0.8333, 0.1667, 0.2331], ["N", 0.1667, 0.6667, 0.2474], ["N", 0.3333, 1.0, 0.2474], ["N", 0.1667, 0.1667, 0.2474], ["N", 0.3333, 0.5, 0.2474], ["N", 0.5, 0.8333, 0.2474], ["N", 0.5, 0.3333, 0.2474], ["N", 0.6667, 0.6667, 0.2474], ["N", 0.8333, 1.0, 0.2474], ["N", 0.6667, 0.1667, 0.2474], ["N", 0.8333, 0.5, 0.2474], ["N", 0.0, 0.8333, 0.2474], ["N", 1.0, 0.3333, 0.2474], ["H", 0.3333, 1.0, 0.2703], ["H", 0.1667, 0.1667, 0.2703], ["H", 0.3333, 0.5, 0.2703], ["H", 0.5, 0.8333, 0.2703], ["H", 0.6667, 0.6667, 0.2703], ["H", 0.6667, 0.1667, 0.2703], ["H", 0.8333, 0.5, 0.2703], ["H", 0.0, 0.8333, 0.2703], ["H", 1.0, 0.3333, 0.2703], ["O", 0.5243, 0.8752, 0.9119], ["O", 0.7523, 0.5088, 0.855], ["Ta", 0.1908, 0.529, 0.6919], ["O", 0.2919, 0.9021, 0.7852], ["Ta", 0.0598, 0.0144, 0.7489], ["O", 0.9864, 0.9327, 0.8422], ["O", 0.6833, 0.834, 0.9556], ["O", 0.4756, 0.4557, 0.6708], ["O", 0.5916, 0.0686, 0.7811], ["O", 0.6345, 0.3744, 0.9048], ["O", 0.4257, 0.5517, 0.8834], ["Ta", 0.8601, 0.5543, 0.8172], ["O", 0.6198, 0.643, 0.7165], ["O", 0.8424, 0.0032, 0.9132], ["Ta", 0.2959, 0.3609, 0.8753], ["O", 0.2926, 0.666, 0.772], ["O", 0.0859, 0.5658, 0.7269], ["O", 0.6927, 0.9876, 0.7184], ["O", 0.7995, 0.2804, 0.7335], ["Ta", 0.8633, 0.9619, 0.8207], ["O", 0.9842, 0.5084, 0.9612], ["O", 0.4945, 0.087, 0.7239], ["Dy", 0.6177, 0.2682, 0.7583], ["O", 0.376, 0.8298, 0.8416], ["O", 0.1822, 0.1332, 0.8832], ["O", 0.3369, 0.6686, 0.6713], ["Dy", 0.2951, 0.2886, 0.7039], ["O", 0.6996, 0.8388, 0.8377], ["O", 0.0742, 0.7488, 0.8523], ["Dy", 0.1175, 0.4886, 0.9288], ["O", 0.1697, 0.8446, 0.6731], ["Dy", 0.0081, 0.3414, 0.7456], ["Ta", 0.4819, 0.2773, 0.9354], ["Dy", 0.9842, 0.6709, 0.7019], ["O", 0.8904, 0.3896, 0.8415], ["O", 0.4352, 0.1, 0.922], ["Ta", 0.3161, 0.2393, 0.8101], ["O", 0.1785, 0.2924, 0.8368], ["Ta", 0.7011, 0.0387, 0.9289], ["O", 0.062, 0.3841, 0.7915], ["Ta", 0.8543, 0.8423, 0.9292], ["O", 0.3645, 0.3224, 0.9115], ["Ta", 0.7445, 0.3354, 0.8751], ["O", 0.3335, 0.6504, 0.956], ["O", 0.8987, 0.1441, 0.8289], ["Dy", 0.6832, 0.1751, 0.6938], ["O", 0.4499, 0.6133, 0.8228], ["O", 0.4728, 0.0014, 0.6702], ["O", 0.8104, 0.6356, 0.6713], ["Ta", 0.3291, 0.9924, 0.6974], ["Dy", 0.513, 0.91, 0.7491], ["Dy", 0.4614, 0.04, 0.8204], ["O", 0.285, 0.8355, 0.7254], ["O", 0.7889, 0.5507, 0.7284], ["Ta", 0.0351, 0.3463, 0.8308], ["O", 0.9909, 0.9888, 0.9592], ["O", 0.2718, 0.068, 0.8358], ["O", 0.1704, 0.3665, 0.6705], ["Ta", 0.14, 0.9573, 0.8682], ["O", 0.5065, 0.3494, 0.7233], ["O", 0.428, 0.363, 0.8444], ["Ta", 0.8168, 0.963, 0.6917], ["O", 0.9184, 0.4566, 0.9015], ["O", 0.2412, 0.4506, 0.7244], ["O", 0.2702, 0.912, 0.8882], ["O", 0.7797, 0.6632, 0.8066], ["O", 0.7104, 0.7039, 0.9039], ["Ta", 0.2215, 0.7154, 0.8627], ["O", 0.1424, 0.3349, 0.9585], ["O", 0.0279, 0.5203, 0.671], ["O", 0.3264, 0.1436, 0.6719], ["O", 0.7271, 0.1784, 0.9025], ["Dy", 0.8152, 0.505, 0.9366], ["O", 0.6113, 0.1985, 0.8517], ["O", 0.6424, 0.3247, 0.9617], ["O", 0.2314, 0.8516, 0.9571], ["Dy", 0.6185, 0.6189, 0.8533], ["O", 0.8103, 0.1499, 0.9606], ["Dy", 0.1317, 0.1698, 0.9311], ["O", 0.2525, 0.6946, 0.9049], ["O", 0.0466, 0.164, 0.7321], ["O", 0.1352, 0.3409, 0.8962], ["O", 0.3162, 0.1863, 0.9612], ["O", 0.7599, 0.416, 0.7916], ["Ta", 0.1705, 0.7493, 0.7649], ["O", 0.8498, 0.701, 0.9579], ["O", 0.1636, 0.5313, 0.8485], ["O", 0.2224, 0.0627, 0.7238], ["Ta", 0.4045, 0.5881, 0.7843], ["O", 0.686, 0.8297, 0.6675], ["O", 0.0384, 0.8087, 0.7484], ["Ta", 0.3631, 0.8935, 0.9267], ["O", 0.0076, 0.8826, 0.9039], ["O", 0.5231, 0.9864, 0.9582], ["Dy", 0.5036, 0.6527, 0.929], ["O", 0.5187, 0.4872, 0.9565], ["O", 0.8295, 0.1323, 0.6698], ["Dy", 0.7624, 0.7141, 0.7556], ["O", 0.5676, 0.7293, 0.7673], ["O", 0.887, 0.8872, 0.7227], ["O", 0.1573, 0.1119, 0.7842], ["O", 0.8864, 0.9332, 0.7791], ["O", 0.988, 0.0111, 0.6702], ["O", 0.0349, 0.6362, 0.7943], ["Ta", 0.6378, 0.5047, 0.6985], ["O", 0.3552, 0.3955, 0.7821], ["O", 0.4568, 0.2193, 0.794], ["O", 0.6705, 0.3472, 0.6721]]}, "definitions": "The barrier for holes is the channel's valence edge less the insulator's, and that for electrons is the insulator's conduction edge less the channel's. By our own rule, the glass's valence edge passes over one filled level for every 20 anions, which in oxides usually puts it 0.2 to 0.7 eV under the highest, and with nitrogen can put it further. Its conduction edge passes over up to as many empty levels that are spread over fewer than ten atoms.", "run_times": ["r²SCAN and HSE06 on the channel's crystal in our DFT code (4 atoms): 11 s on 16 vCPUs (Intel Xeon).", "melt, quench and vibrations of the glass with PET-MAD, 6 runs (93 atoms): 1,343 to 2,155 s each on 4 vCPUs (AMD EPYC).", "r²SCAN relaxation of the glass in our DFT code, 6 runs (93 atoms): 147 to 464 s each on 16 vCPUs (AMD EPYC, Intel Xeon).", "levels of the glass in our DFT code, once with HSE06 and twice with dielectric-dependent PBE0, 6 runs (93 atoms): 203 to 456 s each on 16 vCPUs (AMD EPYC, Intel Xeon).", "melt and quench of the insulator on the channel with PET-MAD, 10 runs (276 atoms): 1,276 to 2,530 s each on 16 vCPUs (AMD EPYC).", "r²SCAN relaxation of the stack in our DFT code, 10 runs (366 atoms): 331 to 1,063 s each on 16 vCPUs (AMD EPYC, Intel Xeon)."]}